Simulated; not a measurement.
{"formula": "Co2TeSe3", "space_group": "C2/m", "property": "optical response and colour of a metal", "method": {"name": "r²SCAN+rVV10", "program": "dft", "known_error": "In our tests on 21 metals, its reflectance near 633 nm missed the measured one by 4 percentage points in the median, but by 19 to 28 in copper, TiN and AuAl₂, and in an earlier test by 38 in VN."}, "notes": ["The spectrum is that of independent particles, without local fields or spin–orbit coupling. The free electrons' damping isn't calculated, but taken as 0.1 eV. The transitions between bands are smeared by 0.1 eV, and their lifetimes, which would smooth peaks and dips, are left out.", "A reflectance is a flat surface's at normal incidence, and the colour is that of its mirror reflection in daylight. They and ε are means over polarisations. The film is free-standing and has that mean ε, and the sunlight is AM1.5G. The sphere is far smaller than the wavelength, and a value for a range is a mean over photon energy.", "Local fields would change ε most for light polarised perpendicular to its layers.", "The lowest plasmon is taken as the first energy at which ε₁ rises through zero with an ε₂ under 2, or under 5 if that zero is sharp. The strongest peak of energy loss can lie far higher. Over 8 eV ε₁ often grazes zero, so the plasmon can be many eV wide, and another zero could have counted. Its energy hasn't been tested against measurement."], "values": {"unscreened_plasma_energy_of_free_electrons_eV": 3.42, "least_unscreened_plasma_energy_over_polarisations_eV": 2.35, "polarisation_of_plasmon_and_onset": "in the direction in which the crystal conducts best", "lowest_plasmon_eV": 20.85, "interband_onset_eV": null, "reflectance_percent": {"450 nm": 52, "550 nm": 50, "633 nm": 49, "650 nm": 49}, "permittivity_at_633_nm": {"ε1": 2.3, "ε2": 17}, "interband_ε2": {"0.5 eV": 51, "0.75 eV": 29, "1 eV": 24, "1.25 eV": 24, "1.5 eV": 19, "2 eV": 17, "3 eV": 10, "5 eV": 5.8}, "colour_CIELAB": {"L*": 76, "a*": -1, "b*": -1, "C*": 1}, "sunlight_absorbed_by_an_opaque_piece_percent": 45, "daylight_through_a_10_nm_film_percent": 26, "width_of_hyperbolic_range_eV": 0.0, "absorption_of_a_small_sphere_in_water_um2_per_um3": {"400 to 700 nm": 17, "700 to 1350 nm": 6.6}, "mean_interband_ε2_from_800_to_2500_nm": 27}, "structure": {"cell": {"a": 12.174, "b": 3.525, "c": 12.194, "beta": 119.51}, "sites": [["Co", "4i", 0.2438, 0, 0.1188], ["Co", "4i", 0.2486, 0, 0.614], ["Te", "4i", 0.1152, 0, 0.2286], ["Se", "4i", 0.1451, 0, 0.7384], ["Se", "4i", 0.3686, 0, 0.0201], ["Se", "4i", 0.3722, 0, 0.516]], "relaxed_in": "r²SCAN+rVV10", "starting_structure": "a calculated one from the Alexandria database"}, "ground_state": {"method": "r²SCAN+rVV10", "program": "dft", "energy_above_hull_meV_per_atom": 51, "magnetic_order": "none"}, "notes_on_the_results": {"notes": ["The free electrons' plasma energy is 3.42 eV (4.3 along b, 3.3 at 9° from c and 2.4 nearly perpendicular to the bc plane). The plasmon is given for light polarised in the direction in which the crystal conducts best. That polarisation's ε₁ first rises through zero at 1.54 eV, but with an ε₂ of 18 that is too damped to count as a plasmon. The lowest zero that is sharp, or has little loss, is the plasmon at 20.85 eV.", "For light polarised in the direction in which the crystal conducts best, the ε₂ of the transitions between bands is already over 1 at 0.3 eV, the lowest energy that is looked at, so no onset is given. A clear window, in which it stays under 1 just above the plasmon, is looked for only where the plasmon lies under 5 eV.", "At 633 nm, depending on the polarisation, the reflectance runs from 42 to 52%, a contrast of 10 points.", "The absorption of a small sphere of it in water has no strong, clear peak between 0.5 and 5 eV, but rises to 73 μm² per μm³ by 5 eV. The sphere's plasmon needs ε₁ near −3.5 and a small ε₂.", "From 2.10 eV to 4.17 eV, ε₁ is negative for one polarisation and positive for another, and that is the widest of several such stretches. But to count as hyperbolic it has to be larger in size than ε₂ in both, and no such range is 0.05 eV wide. Within that stretch it comes nearest at 3.89 eV, where ε is −2.9 + 7.9i along c and 4.6 + 13i perpendicular to the bc plane."]}, "run_times": {"this_property": ["r²SCAN+rVV10 single point with independent-particle optics (12 atoms, 288 k-points, 144-point k-mesh for the optics, 187 bands, k·p interpolation between the k-points): 79 s on 16 vCPUs (AMD EPYC)."]}}